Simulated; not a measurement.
{"title": "The residual resistivity of NiSi2 (fluorite) with C between the sites, 5.8 for each 100 of all its sites", "composition, at.%": {"Ni": 31.5, "Si": 63.0, "C": 5.5}, "the perfect crystal": "NiSi2 (fluorite), Fm-3m (225)", "series": ["The residual resistivity of NiSi2 (fluorite) with C between the sites", "The residual resistivity of NiSi2 (fluorite) with defects, about 6 for each 100 of all the crystal's sites", "The residual resistivity of conductors with C between the sites, about 6 for each 100 of all the crystal's sites"], "method": "The Kubo–Greenwood formula, summed by our own script on the levels and velocities of plane-wave PAW DFT in VASP 6.6.1, in r²SCAN, PBEsol and LDA, all on structures that PBEsol relaxed at 520 eV on 2×2×2 k-points. Each method has one self-consistent run on each cell, on 8 other inequivalent k-points, at 400 eV, with a Gaussian smearing of 0.1 eV and the PBE PAW datasets C, Si and Ni. These cells have no spin, since PBEsol, begun with parallel moments, had kept none over 0.15 μB by the end of its relaxation, though its iterations can lose weak ones. A periodic cell conducts perfectly by itself, so each one's conductivity, as a mean over directions, was summed with an added scattering rate η of 0.1 to 0.5 eV (a Lorentzian's half width), and fitted to 1/(ρ + aη) + cη. The result is the cells' mean ρ, and the extrapolation is our own. The atoms are at rest, so it leaves out phonons, as well as grain boundaries, surfaces, spin–orbit coupling and localisation beyond the cell.", "structures found by": "Three supercells of different shapes each had 69 Ni and 138 Si sites. In each, 12 C atoms were put at random, but at least 2.45 Å apart, on images of one place. That place is the lowest that the learned potential PET-MAD found for a lone one, by relaxing it from 5 holes and points between neighbours. Each cell was shaken and relaxed on PET-MAD, and PBEsol then relaxed its atoms and its cell. The disorder is frozen in, and wasn't annealed. We didn't calculate whether the crystal would hold so much, or would hold it in this form, so a real film may instead have other defects, clusters or a second phase.", "our tests": "We compared about 680 of our results with about 3 defects for each 100 sites, in PBEsol, with the dilute limit by another method and program, which they needn't match exactly. In hosts with ample carriers, about 530 defects with no spin gave a median of 0.99 times that limit, with four fifths between 0.78 and 1.22 times, and all between 0.3 and 2.5. Another 70 weak scatterers, whose limit is under 5 µΩ·cm, gave 0.8 to 2.3 times, and 34 that were run with spin 0.2 to 1.9. In semimetals and other hosts with few carriers, 46 gave 0.1 to 3.3 times. That leaves out the cases that we call unresolved and ten whose guests lay in another place, and no larger amount was compared. The functionals share these errors, so their spread is no bound on them.", "lab check": "This method narrowly passed its lab check on crystals. r²SCAN (or PBEsol, for three with moments) was off by a factor of 1.32 on average, where our limit for passing is 1.35, against the measured residual resistivities of 21 crystals with 2 to 26% of vacancies or solutes. It gave 0.6 to 1.3 times the measured value, but 3.5 times for one nitride whose perfect crystal is unstable. It put in the right order all ten pairs that differ only in amount, and whose measured values differ by over 20%. None had interstitials or exchanged atoms, and none was of NiAl, TiN, Ru, Mo, Rh or Ir.", "doubts": ["Some of these results are doubtful; see the notes after them."], "results": {"r²SCAN": {"the residual resistivity, in µΩ·cm": 122, "the same from each cell alone, µΩ·cm": [107, 125, 134], "the same from η of 0.2 to 0.6 eV, µΩ·cm": 129, "the same for the perfect crystal, which should give zero, µΩ·cm": 1.5, "states at the Fermi level, per eV and atom": 0.24, "the perfect crystal's states there": 0.26}, "PBEsol": {"the residual resistivity, in µΩ·cm": 114, "the same from each cell alone, µΩ·cm": [102, 116, 125], "the same from η of 0.2 to 0.6 eV, µΩ·cm": 120, "the same for the perfect crystal, which should give zero, µΩ·cm": 0.9, "states at the Fermi level, per eV and atom": 0.27, "the perfect crystal's states there": 0.3}, "LDA": {"the residual resistivity, in µΩ·cm": 113, "the same from each cell alone, µΩ·cm": [101, 114, 124], "the same from η of 0.2 to 0.6 eV, µΩ·cm": 117, "the same for the perfect crystal, which should give zero, µΩ·cm": 0.8, "states at the Fermi level, per eV and atom": 0.27, "the perfect crystal's states there": 0.31}}, "the methods' range, as % of their mean": 8, "the resistivity over the number of defects for each 100 of all the sites, µΩ·cm": {"r²SCAN": 21, "PBEsol": 20, "LDA": 19}, "each element's rough share of the states at the Fermi level within the atoms' spheres, in r²SCAN, %": {"Ni": 65, "Si": 32, "C": 3}, "the relaxed cells, in PBEsol": {"density, g/cm³": 4.74, "the perfect crystal's density, g/cm³": 4.87, "swelling over the perfect crystal with as many sites, % by volume (unsure by 0.5 points or more)": 4.6, "a guest's mean number of host atoms within 1.25 times its distance from the second nearest": {"Si": 3.1, "Ni": 1.1}, "the largest principal strain of any cell against the perfect crystal, at equal volumes, % (unsure by up to 2 points)": 2.2, "rms move of the atoms from their sites, Å": 0.3, "shortest and typical distance from an atom of the first element to the nearest of the second, Å": {"C–C": [2.62, 3.53], "C–Ni": [1.89, 1.92], "C–Si": [1.79, 1.82], "Ni–Ni": [2.47, 3.62], "Ni–Si": [2.18, 2.28], "Si–Si": [2.36, 2.57]}}, "the first cell": {"vectors, Å": [[5.566, -8.281, 8.264], [-10.853, -8.166, -2.825], [8.158, -8.315, -10.925]], "atoms, Å": [["C", -3.26, -15.19, 2.95], ["C", 2.19, -15.04, 2.38], ["C", 2.91, -10.47, -6.96], ["C", 0.47, -20.67, -2.3], ["C", -0.31, -8.83, -3.83], ["C", 4.82, -15.17, 0.43], ["C", 1.74, -13.1, 0.14], ["C", 3.13, -4.83, 1.28], ["C", 1.51, -11.41, 5.0], ["C", 6.48, -14.19, -7.79], ["C", 3.02, -17.78, -7.74], ["C", -5.54, -12.39, -3.38], ["Si", 1.35, -15.03, -9.94], ["Si", 3.85, -12.06, -6.59], ["Si", 4.04, -12.38, -10.1], ["Si", 6.84, -9.69, -6.83], ["Si", 6.75, -9.68, -9.6], ["Si", -1.31, -15.26, -9.64], ["Si", 1.41, -18.03, -6.86], ["Si", 4.15, -15.04, -4.19], ["Si", 4.05, -14.99, -6.89], ["Si", 6.91, -12.42, -4.09], ["Si", 6.91, -12.53, -6.91], ["Si", -1.31, -17.79, -6.9], ["Si", -1.35, -17.83, -9.69], ["Si", 1.42, -14.99, -6.94], ["Si", 4.13, -18.0, -4.08], ["Si", 6.96, -15.19, -1.4], ["Si", 6.85, -15.17, -4.04], ["Si", 9.51, -12.36, -1.4], ["Si", 9.56, -12.39, -4.05], ["Si", 1.5, -17.74, -4.25], ["Si", 6.98, -18.1, -1.42], ["Si", 4.01, -6.88, -6.75], ["Si", 9.59, -15.21, -1.28], ["Si", -3.82, -12.74, -9.33], ["Si", 1.34, -20.88, -3.96], ["Si", 4.22, -18.0, -1.4], ["Si", -1.36, -12.44, -9.68], ["Si", 1.36, -9.55, -6.59], ["Si", -1.3, -15.11, -6.95], ["Si", 1.4, -12.3, -4.09], ["Si", 1.33, -12.5, -7.03], ["Si", 4.18, -9.63, -3.99], ["Si", 4.29, -9.38, -6.5], ["Si", -3.98, -15.19, -6.76], ["Si", -4.1, -15.22, -9.56], ["Si", -1.34, -12.46, -7.0], ["Si", 1.47, -15.12, -4.14], ["Si", 4.27, -12.24, -1.45], ["Si", 4.12, -12.33, -4.05], ["Si", 6.97, -9.65, -1.3], ["Si", 6.83, -9.69, -4.05], ["Si", -1.2, -15.11, -4.13], ["Si", 1.52, -17.89, -1.53], ["Si", 3.97, -14.81, 2.0], ["Si", 4.43, -15.37, -1.49], ["Si", 6.95, -12.43, 1.41], ["Si", 6.9, -12.39, -1.39], ["Si", -1.13, -17.85, -1.46], ["Si", -1.25, -17.76, -4.3], ["Si", 1.7, -15.15, -1.55], ["Si", 6.63, -15.07, 1.23], ["Si", -6.65, -12.34, -6.92], ["Si", 9.7, -12.7, 1.38], ["Si", 1.57, -17.86, 1.13], ["Si", -3.99, -12.38, -6.84], ["Si", -1.54, -10.03, -4.36], ["Si", -1.31, -9.79, -6.95], ["Si", 1.54, -6.75, -3.83], ["Si", -1.25, -12.46, -4.05], ["Si", 1.51, -9.59, -1.13], ["Si", 1.35, -9.55, -4.14], ["Si", 4.25, -6.88, -1.22], ["Si", 4.15, -6.87, -3.81], ["Si", -3.9, -12.2, -4.15], ["Si", -1.22, -15.1, -1.41], ["Si", 1.25, -12.07, 1.58], ["Si", 1.23, -12.22, -1.4], ["Si", 4.33, -9.56, 1.44], ["Si", 4.13, -9.61, -1.22], ["Si", -3.78, -15.24, -1.27], ["Si", -3.89, -15.21, -4.11], ["Si", -1.23, -12.36, -1.29], ["Si", 1.16, -14.69, 0.91], ["Si", 4.32, -12.4, 4.17], ["Si", 4.4, -12.36, 1.43], ["Si", 7.07, -9.82, 4.11], ["Si", 7.02, -9.71, 1.43], ["Si", -1.16, -15.19, 1.27], ["Si", 1.52, -4.1, -4.05], ["Si", -6.57, -9.48, -4.22], ["Si", -1.04, -17.89, 1.13], ["Si", -4.08, -6.87, -4.14], ["Si", -4.0, -9.69, -4.09], ["Si", -1.3, -6.81, -1.11], ["Si", -0.97, -7.07, -3.93], ["Si", 1.35, -4.02, -1.28], ["Si", -3.87, -12.47, -1.24], ["Si", -1.39, -9.55, 1.51], ["Si", -1.37, -9.46, -1.19], ["Si", 1.33, -6.91, 1.57], ["Si", 1.56, -6.68, -1.06], ["Si", -6.31, -11.89, -1.79], ["Si", -6.93, -11.89, -4.43], ["Si", -3.93, -9.53, -1.3], ["Si", -1.33, -12.31, 1.42], ["Si", 1.68, -9.74, 4.2], ["Si", 1.5, -9.63, 1.48], ["Si", 4.2, -6.92, 4.1], ["Si", 3.96, -6.56, 1.4], ["Si", -4.02, -12.33, 1.36], ["Si", -1.6, -14.95, 3.84], ["Si", -3.86, -4.04, -1.67], ["Si", 1.86, -12.77, 3.84], ["Si", 4.25, -9.61, 6.78], ["Si", 4.26, -9.66, 4.15], ["Si", -4.38, -14.77, 4.3], ["Si", -4.07, -14.88, 1.33], ["Si", -1.34, -12.31, 4.19], ["Si", -9.55, -9.43, -4.29], ["Si", -6.81, -6.85, -1.69], ["Si", -6.74, -9.49, -1.49], ["Si", 4.02, -14.82, -9.8], ["Si", -3.96, -6.91, -1.42], ["Si", 6.68, -12.26, -9.61], ["Si", -1.29, -4.14, -1.42], ["Si", -9.57, -9.5, -1.53], ["Si", -4.18, -9.65, 1.53], ["Si", 7.07, -15.41, -6.55], ["Si", -1.21, -6.81, 1.57], ["Si", 9.49, -12.41, -6.74], ["Si", 1.44, -4.05, 1.33], ["Si", 1.34, -17.8, -9.72], ["Si", 4.05, -20.65, -6.78], ["Si", 6.77, -17.83, -3.98], ["Si", -1.38, -9.61, 4.11], ["Si", 9.62, -15.22, -4.02], ["Si", 1.42, -6.95, 4.27], ["Si", 1.3, -20.54, -6.87], ["Si", -6.84, -12.19, 1.33], ["Si", 4.3, -18.16, -6.53], ["Si", 6.77, -20.64, -4.19], ["Si", 4.06, -9.67, -9.66], ["Si", 9.55, -17.85, -4.03], ["Si", 12.28, -15.23, -1.28], ["Si", 12.2, -15.16, -4.06], ["Si", 4.08, -20.74, -4.0], ["Si", -1.4, -15.2, -12.38], ["Si", 1.32, -12.51, -9.87], ["Ni", 0.01, -16.51, -11.14], ["Ni", 2.7, -13.71, -11.44], ["Ni", 5.48, -10.95, -11.14], ["Ni", -0.05, -19.12, -8.27], ["Ni", 2.7, -16.08, -8.52], ["Ni", 4.88, -13.25, -8.23], ["Ni", 8.19, -11.04, -8.21], ["Ni", 2.67, -19.46, -5.27], ["Ni", 5.41, -16.5, -5.44], ["Ni", 8.29, -13.84, -5.29], ["Ni", 5.46, -19.35, -2.77], ["Ni", 8.23, -16.52, -2.7], ["Ni", 10.88, -13.82, -2.67], ["Ni", -2.64, -13.96, -10.93], ["Ni", -2.69, -16.5, -8.23], ["Ni", -0.03, -13.81, -8.43], ["Ni", 2.77, -11.36, -8.64], ["Ni", 5.39, -8.31, -8.2], ["Ni", 0.14, -16.4, -5.64], ["Ni", 2.7, -13.66, -5.41], ["Ni", 5.61, -11.09, -5.44], ["Ni", 0.1, -18.97, -3.04], ["Ni", 2.96, -16.54, -2.83], ["Ni", 5.55, -13.75, -2.76], ["Ni", 8.21, -10.99, -2.75], ["Ni", 5.71, -16.85, -0.06], ["Ni", 8.19, -13.81, -0.01], ["Ni", -5.35, -13.89, -8.04], ["Ni", -2.7, -11.06, -8.35], ["Ni", -2.63, -13.74, -5.46], ["Ni", 0.0, -11.25, -5.63], ["Ni", 2.81, -8.11, -5.17], ["Ni", -2.48, -16.52, -2.78], ["Ni", 0.14, -13.78, -2.73], ["Ni", 2.72, -10.93, -2.68], ["Ni", 5.52, -8.37, -2.6], ["Ni", 0.27, -16.43, -0.21], ["Ni", 3.46, -13.86, -0.14], ["Ni", 5.64, -10.99, 0.01], ["Ni", 5.74, -13.77, 3.0], ["Ni", 8.46, -11.18, 2.67], ["Ni", -5.26, -10.85, -5.73], ["Ni", -2.71, -8.56, -5.58], ["Ni", -5.07, -14.06, -2.59], ["Ni", -2.6, -11.03, -2.59], ["Ni", 0.23, -8.07, -2.16], ["Ni", 2.82, -5.39, -2.54], ["Ni", -2.5, -13.76, 0.06], ["Ni", -0.08, -10.81, 0.11], ["Ni", 2.84, -8.2, 0.22], ["Ni", -2.33, -16.8, 2.58], ["Ni", -0.06, -13.64, 2.82], ["Ni", 3.03, -11.02, 2.65], ["Ni", 5.73, -8.38, 2.92], ["Ni", 5.61, -11.05, 5.51], ["Ni", -8.19, -10.62, -2.94], ["Ni", -5.25, -8.28, -2.76], ["Ni", -2.49, -5.73, -2.76], ["Ni", -5.33, -10.91, -0.02], ["Ni", -2.73, -8.1, 0.3], ["Ni", -0.01, -5.38, 0.17], ["Ni", -5.57, -13.52, 2.69], ["Ni", -2.67, -11.05, 2.78], ["Ni", 0.17, -8.43, 2.91], ["Ni", 2.65, -5.56, 3.05], ["Ni", -2.76, -13.7, 5.53], ["Ni", -0.2, -10.79, 5.58], ["Ni", 2.85, -8.27, 5.51], ["Ni", 13.58, -16.56, -2.68]]}, "notes_on_the_results": {"doubts": ["In the relaxation up to 12 of a cell's atoms on sites moved by over 0.6 Å, so many of its defects may have changed their form, and the name says only how they began.", "A relaxation stopped early, with forces of up to 0.27 eV/Å and pressures of up to 0.2 GPa."]}, "run_times": ["relaxations with the learned potential PET-MAD, and not DFT, 5 runs (55 to 219 atoms): 48 to 159 s each on 4 vCPUs (AMD EPYC, Intel Xeon).", "PBEsol test for moments, in VASP, 4 runs (207 to 219 atoms): 1,595 to 2,579 s each on 32 vCPUs (AMD EPYC, Intel Xeon).", "PBEsol relaxation, in VASP, 13 runs (207 to 219 atoms): 617 to 8,391 s each on 32 vCPUs (AMD EPYC, Intel Xeon).", "r²SCAN single point with optical matrix elements, in VASP, 6 runs (207 to 219 atoms): 1,464 to 3,112 s each on 32 vCPUs (AMD EPYC, Intel Xeon).", "PBEsol single point with optical matrix elements, in VASP, 6 runs (207 to 219 atoms): 966 to 3,121 s each on 32 vCPUs (AMD EPYC, Intel Xeon).", "LDA single point with optical matrix elements, in VASP, 6 runs (207 to 219 atoms): 966 to 3,137 s each on 32 vCPUs (AMD EPYC, Intel Xeon)."]}